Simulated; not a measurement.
{"subject": "Segregation of Zr in place of Ni to the Σ3 (112)[1-10] symmetric tilt boundary of NiAl (CsCl type)", "series": ["Guests in place of Ni at the Σ3 (112)[1-10] symmetric tilt boundary of NiAl (CsCl type), in which the guest changes", "Zr in place of Ni at the grain boundaries of NiAl (CsCl type), in which the boundary changes"], "method": "Plane-wave PAW r²SCAN, at a cutoff of 480 eV, with no spin–orbit coupling, zero-point energy or entropy. The periodic cell has 176 sites and one guest for every 0.80 nm² of the boundary, 9.5 Å from its images. Its size is fixed, and its second boundary, whose atoms are held, is 13.0 Å away. The learned potential PET-MAD proposed forms at the boundary from 33 starts. r²SCAN relaxed 4 of those forms, mostly the likeliest to be lowest. The perfect crystal, in a cell of 128 sites, was searched likewise. Throughout, the perfect crystal included, the guest replaces one Ni atom. It may prefer another sort of site, which isn't compared here. A guest beside a vacancy wasn't tried, and a large one may lie lower there. Relaxations ran to 0.015 eV/Å, looser than the program's default, on 5 k-points with a Gaussian smearing of 0.25 eV. Each energy is a single point on 29 k-points, at a smearing of 0.15 eV, with a search for lower electronic states, extrapolated to no smearing. In those the program solves a few k-points and interpolates to the rest, which isn't its default, and the search's trials take a coarser mesh. The other cells' meshes are about as dense. The other methods are such single points on r²SCAN's lowest structures, scaled to their own volume of NiAl: PBEsol (360 eV, lengths × 0.9993) and RPBE (360 eV, lengths × 1.0186). Neighbours are an element's atoms up to 1.25 times as far as its nearest. A Bader charge is left out where the program warned that the basins are ill-defined. A segregation energy is a form's energy less that of the guest's lowest form in the perfect crystal, so a negative one means that the boundary binds it. Whether the guest would dissolve or precipitate isn't tested.", "known_errors": "In our tests on 6 cases in conducting compounds, twice the area moved the lowest segregation energy by 0.03 eV on average (3% of the mean size, and at most 0.05 eV), and the change in the work of separation by 0.02 eV on average (2% of the mean size, and at most 0.03 eV). Harder searches on other potentials found a form over 0.05 eV lower, in the bulk or at the boundary, in 1 of 20 random cases, and on the faces in 1 of 20. The wider cells were of NiAl, RuAl and TiN, the searches were in those, ZrN and TaN, and neither had a silicide or an antisite.", "lab_check": "Too few measurements could be compared to pass or fail our segregation energies in conducting compounds. Against the only one, a loosely measured free energy in NiAl, r²SCAN bound the guest too strongly, by 438% of the measured size.", "clean_boundary": {"method": "r²SCAN", "crystal": "CsCl type", "sigma": 3, "disorientation_deg": 60.0, "energy_J_m2": 0.427, "excess_volume_A": 0.12, "work_of_separation_J_m2": 3.9, "roomiest_hole_radius_A": 1.81, "roomiest_hole_radius_in_the_bulk_A": 1.6, "repeat_in_coincidence_cells": 1, "found_by": "A search of 1,011 trials on interatomic potentials, ranked by the learned PET-MAD, varied the grains' slide, the boundary's number of atoms and its repeat, at the crystal's composition. r²SCAN relaxed the lowest candidates, and this is the lowest of those that ended soundly, or the simplest that ties with it."}, "in_the_perfect_crystal": [{"form": "in place of Ni", "r²SCAN": {"site_without_the_guest": {"neighbours": "8 Al at a mean 2.48 Å and 6 Ni at a mean 2.86 Å", "Voronoi_volume_A3": 11.7}, "guest_to_neighbours_A": {"Al": [2.68, 2.68, 2.69, 2.69, 2.69, 2.69, 2.69, 2.69], "Ni": [2.83, 2.83, 2.83, 2.83, 2.84, 2.84]}, "guest_Voronoi_volume_A3": 13.8, "largest_move_of_the_host_A": 0.21, "guest_Bader_charge_e": 0.88}}], "at_the_boundary": [{"form": "in place of Ni, on the plane (the roomiest site)", "such_places_per_nm2": 4.98, "r²SCAN": {"site_without_the_guest": {"neighbours": "8 Al at a mean 2.52 Å and 6 Ni at a mean 2.88 Å", "Voronoi_volume_A3": 12.3}, "guest_to_neighbours_A": {"Al": [2.58, 2.71, 2.71, 2.73, 2.76, 2.76, 2.76, 2.76], "Ni": [2.74, 2.74, 2.74, 2.74, 3.02, 3.02]}, "guest_Voronoi_volume_A3": 14.0, "largest_move_of_the_host_A": 0.31, "guest_Bader_charge_e": 0.86, "segregation_energy_eV": -0.97}}, {"form": "in place of Ni, 1.3 Å from the plane", "such_places_per_nm2": 9.96, "r²SCAN": {"site_without_the_guest": {"neighbours": "7 Al at a mean 2.49 Å and 6 Ni at a mean 2.80 Å", "Voronoi_volume_A3": 12.0}, "guest_to_neighbours_A": {"Ni": [2.46, 2.76, 2.76, 2.9, 2.9, 3.06], "Al": [2.65, 2.71, 2.71, 2.71, 2.74, 2.74, 2.81, 3.26]}, "guest_Voronoi_volume_A3": 14.2, "largest_move_of_the_host_A": 0.29, "segregation_energy_eV": -0.82}}, {"form": "in place of Ni, 2.4 Å from the plane", "such_places_per_nm2": 9.96, "r²SCAN": {"site_without_the_guest": {"neighbours": "8 Al at a mean 2.48 Å and 6 Ni at a mean 2.88 Å", "Voronoi_volume_A3": 11.8}, "guest_to_neighbours_A": {"Al": [2.63, 2.67, 2.67, 2.67, 2.69, 2.7, 2.71, 2.72], "Ni": [2.75, 2.75, 2.87, 2.87, 2.89, 2.89]}, "guest_Voronoi_volume_A3": 13.7, "largest_move_of_the_host_A": 0.25, "segregation_energy_eV": -0.15}}, {"form": "in place of Ni, 3.6 Å from the plane (the tightest site)", "such_places_per_nm2": 9.96, "r²SCAN": {"site_without_the_guest": {"neighbours": "8 Al at a mean 2.47 Å and 6 Ni at a mean 2.86 Å", "Voronoi_volume_A3": 11.6}, "guest_to_neighbours_A": {"Al": [2.63, 2.66, 2.66, 2.67, 2.67, 2.68, 2.7, 2.7], "Ni": [2.76, 2.76, 2.79, 2.87, 2.9, 2.9]}, "guest_Voronoi_volume_A3": 13.6, "largest_move_of_the_host_A": 0.25, "segregation_energy_eV": 0.18}}], "lowest_form": {"segregation_energy_eV": {"r²SCAN": -0.97, "PBEsol": -0.93, "RPBE": -0.85}, "agreement": "The methods agree on the sign. In r²SCAN, PBEsol and RPBE the boundary binds the guest. They span 0.12 eV, or 12% of the largest."}, "cohesion": {"method": "The cell is parted at a weak cut, though not the weakest, by 13 Å of vacuum, with a dipole correction, and relaxed. The change in the work of separation is the guest's energy on the faces less that in its lowest form at the boundary (Rice and Wang's measure), so a positive one strengthens it and a negative one embrittles it. This is ideal brittle parting, with no plasticity, and it matters only as far as the guest gathers there. r²SCAN relaxed 3 of the potential's forms on the faces.", "lab_check": "Too few measurements could be compared to pass or fail our changes to cohesion in conducting compounds. r²SCAN had the right sign for 0 of 2 guests that mechanical tests find to strengthen NiAl's boundaries, or for 2 of 2 with the guest left where the cut finds it. No other compound was checked.", "with_the_guest_in_its_lowest_form_on_or_just_under_either_face": {"form": "1.3 Å beyond the outermost plane of a face that ends in Al and Ni, with one Ni site left empty on the other face", "r²SCAN": {"site_without_the_guest": {"neighbours": "5 Al at a mean 2.41 Å and 3 Ni at a mean 2.73 Å"}, "guest_to_neighbours_A": {"Ni": [2.49, 2.49, 2.51], "Al": [2.92, 2.95, 2.96]}, "largest_move_of_the_host_A": 0.18, "guest_Bader_charge_e": 1.23, "change_in_work_function_eV": -0.85, "segregation_energy_eV": -2.62}, "change_in_work_of_separation_eV_per_guest": {"r²SCAN": -1.66, "PBEsol": -1.43, "RPBE": -1.03}, "at_this_coverage": {"r²SCAN": {"J_m2": -0.33, "percent_of_the_clean_work": -8.5}}, "agreement": "The methods agree on the sign. In r²SCAN, PBEsol and RPBE it lowers the work of this parting, which may not be the easiest. They span 0.63 eV, or 38% of the largest."}, "with_the_guest_left_where_that_cut_finds_it": "the same form"}, "structure": {"about": "The lowest form at the boundary, relaxed in r²SCAN, in Å, from the guest outwards. The boundary is normal to z.", "cell": [[8.1, 4.96, 0.0], [-8.1, 4.96, 0.0], [0.0, 0.0, 25.951]], "atoms": "Zr 0.00 0.00 0.00; Al 0.00 -2.58 0.00; Al 0.00 -0.63 2.63; Al 0.00 -0.63 -2.63; Al 0.00 2.73 0.00; Ni -1.98 -1.39 1.30; Ni 1.98 -1.39 1.30; Ni -1.98 -1.39 -1.30; Ni 1.98 -1.38 -1.30; Al 2.12 1.14 1.35; Al -2.12 1.14 -1.35; Al -2.12 1.14 1.35; Al 2.12 1.14 -1.35; Ni 0.00 1.87 2.37; Ni 0.00 1.87 -2.37; Ni 0.00 -3.08 2.41; Ni 0.00 -3.08 -2.41; Ni 4.05 0.23 0.00; Ni -4.05 0.23 0.00; Ni 2.05 0.24 3.62; Ni -2.05 0.24 -3.62; Ni -2.05 0.24 3.62; Ni 2.05 0.24 -3.62; Ni 2.05 3.60 1.27; Ni -2.05 3.60 1.27; Ni -2.05 3.60 -1.27; Ni 2.05 3.60 -1.27; Al -3.99 -2.23 0.00; Al 4.00 -2.23 0.00; Al -2.02 -2.24 3.62; Al 2.02 -2.24 3.62; Al 2.02 -2.24 -3.62; Al -2.02 -2.24 -3.62; Al 4.05 -0.58 2.41; Al -4.05 -0.58 2.41; Al -4.05 -0.58 -2.41; Al 4.05 -0.58 -2.41; Ni 0.00 -4.86 0.00; Al 0.00 1.07 4.77; Al 0.00 1.07 -4.78; Al -2.03 2.73 3.59; Al 2.04 2.73 3.59; Al -2.03 2.73 -3.59; Al 2.04 2.73 -3.59; Al 0.00 4.35 2.41; Al 0.00 4.35 -2.41; Ni 0.00 -1.45 4.86; Ni 0.00 -1.44 -4.86; Ni -4.10 1.94 -2.38; Ni 4.10 1.93 2.37; Ni -4.10 1.93 2.37; Ni 4.10 1.94 -2.38; Ni 0.00 3.52 4.73; Ni 0.00 3.52 -4.74; Al 0.00 -3.91 4.76; Al 0.00 -3.91 -4.76; Al 6.07 1.05 1.32; Al -6.07 1.05 -1.32; Al -6.07 1.05 1.32; Al 6.07 1.05 -1.32; Al 2.03 -0.59 5.95; Al -2.03 -0.59 5.95; Al -2.03 -0.59 -5.95; Al 2.03 -0.59 -5.95; Al -4.06 1.08 4.75; Al 4.06 1.08 4.75; Al -4.06 1.08 -4.75; Al 4.07 1.08 -4.75; Ni -4.04 -1.40 4.76; Ni 4.05 -1.40 4.76; Ni -4.04 -1.40 -4.76; Ni 4.05 -1.40 -4.76; Ni -2.03 1.88 5.91; Ni 2.03 1.88 5.91; Ni -2.03 1.88 -5.91; Ni 2.03 1.88 -5.91; Ni -2.01 -3.08 5.93; Ni 2.02 -3.08 5.93; Ni 2.02 -3.08 -5.93; Ni -2.01 -3.08 -5.93; Ni 6.08 0.23 3.60; Ni -6.08 0.23 3.60; Ni -6.08 0.23 -3.60; Ni 6.08 0.23 -3.60; Ni 0.00 0.24 7.12; Ni 0.00 0.24 -7.12; Al 0.00 -2.25 7.13; Al 0.00 -2.25 -7.13; Al 0.00 2.72 7.08; Al 0.00 2.72 -7.08; Ni -4.06 0.26 7.10; Ni 4.06 0.26 7.10; Ni -4.06 0.26 -7.11; Ni 4.06 0.26 -7.11; Al -4.05 -2.23 7.08; Al 4.05 -2.23 7.08; Al -4.05 -2.23 -7.08; Al 4.05 -2.23 -7.08; Al -6.08 -0.60 5.93; Al 6.08 -0.59 5.93; Al -6.08 -0.59 -5.93; Al 6.08 -0.59 -5.93; Ni 0.00 -4.72 7.12; Ni 0.00 -4.72 -7.12; Al -2.03 1.06 8.26; Al 2.03 1.06 8.26; Al -2.03 1.06 -8.27; Al 2.03 1.06 -8.27; Ni -2.03 -1.41 8.27; Ni 2.03 -1.41 8.27; Ni -2.03 -1.41 -8.27; Ni 2.03 -1.41 -8.27; Ni -2.02 3.55 8.25; Ni 2.02 3.55 8.25; Ni -2.02 3.55 -8.26; Ni 2.02 3.55 -8.26; Al 0.00 -0.60 9.43; Al 0.00 -0.60 -9.43; Ni 0.00 1.89 9.40; Ni 0.00 1.89 -9.40; Ni 0.00 -3.07 9.42; Ni 0.00 -3.07 -9.42; Al -4.05 -0.60 9.42; Al 4.05 -0.60 9.42; Al -4.05 -0.60 -9.42; Al 4.05 -0.60 -9.42; Al -6.08 1.06 8.27; Al 6.08 1.06 8.27; Al -6.08 1.06 -8.27; Al 6.08 1.06 -8.28; Al 0.00 4.35 9.43; Al 0.00 4.35 -9.43; Ni 4.05 1.90 9.40; Ni -4.05 1.90 9.40; Ni -4.05 1.90 -9.40; Ni 4.05 1.90 -9.40; Ni -2.03 0.21 10.63; Ni 2.03 0.21 10.63; Ni 2.03 0.21 -10.63; Ni -2.03 0.21 -10.63; Al 2.03 -2.26 10.60; Al -2.03 -2.26 10.60; Al 2.03 -2.26 -10.61; Al -2.03 -2.26 -10.61; Al 2.03 2.70 10.60; Al -2.02 2.70 10.60; Al -2.02 2.70 -10.60; Al 2.03 2.70 -10.60; Al 0.00 1.04 11.67; Al 0.00 1.04 -11.67; Ni 0.00 -1.47 11.71; Ni 0.00 -1.47 -11.72; Ni 0.00 3.49 11.71; Ni 0.00 3.49 -11.72; Ni -6.08 0.21 10.63; Ni 6.08 0.21 10.63; Ni -6.08 0.21 -10.63; Ni 6.08 0.21 -10.63; Al 0.00 -3.92 11.67; Al 0.00 -3.92 -11.67; Al -4.05 1.04 11.67; Al 4.05 1.04 11.67; Al -4.05 1.04 -11.67; Al 4.05 1.04 -11.67; Ni -4.05 -1.47 11.71; Ni 4.05 -1.47 11.71; Ni -4.05 -1.47 -11.72; Ni 4.05 -1.47 -11.72; Al -2.02 -0.60 12.97; Al 2.03 -0.60 12.97; Ni -2.02 1.88 12.97; Ni 2.03 1.88 12.97; Ni -2.02 -3.08 12.97; Ni 2.03 -3.08 12.97; Al -6.07 -0.60 12.97; Al 6.08 -0.60 12.97"}, "run_times": ["relaxations with the learned potential PET-MAD, which propose the guest's sites, 3 runs (128 to 176 atoms): 74 to 239 s each on 16 vCPUs (AMD EPYC).", "r²SCAN relaxation, 9 runs (128 to 176 atoms): 86 to 403 s each on 8 vCPUs (AMD EPYC).", "r²SCAN single point, with a search for lower electronic states, in the DFT code, 4 runs (128 to 176 atoms): 30 to 79 s each on one H200.", "r²SCAN single point, with a search for lower electronic states, in the DFT code, 5 runs (128 to 176 atoms): 256 to 788 s each on 16 vCPUs (AMD EPYC).", "PBEsol stresses of the perfect crystal, for its lattice, in the DFT code (2 atoms): 5 s on 16 vCPUs (AMD EPYC).", "PBEsol single point, with a search for lower electronic states, in the DFT code, 5 runs (128 to 176 atoms): 56 to 456 s each on 16 vCPUs (AMD EPYC).", "RPBE stresses of the perfect crystal, for its lattice, in the DFT code (2 atoms): 7 s on 16 vCPUs (AMD EPYC).", "RPBE single point, with a search for lower electronic states, in the DFT code, 5 runs (128 to 176 atoms): 88 to 394 s each on 16 vCPUs (AMD EPYC).", "r²SCAN relaxation, 4 runs (176 atoms): 12 to 16 s each on one H200.", "r²SCAN relaxation (176 atoms): 15 s on one H100.", "PBEsol single point, with a search for lower electronic states, in the DFT code (176 atoms): 32 s on one H200.", "RPBE single point, with a search for lower electronic states, in the DFT code (176 atoms): 38 s on one H100."]}